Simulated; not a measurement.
{"reaction": "GaCl2(Me-amd) → GaCl(Me-amd) + Cl", "what": "Loss of Cl from dichloro(N,N'-dimethylacetamidinato)gallium as a radical, in the gas", "ligands": {"Me-amd": "N,N'-dimethylacetamidinato"}, "about": "Each species is calculated as one uncharged molecule in vacuum, in its lowest form found, whatever its form in a real solid, liquid or vapour. Molecules are chosen to fill series, and some have never been made.", "series": ["Loss of Cl from MCl2(Me-amd) as a radical, in the gas", "Loss of Cl from GaCl2Z as a radical, in the gas"], "method": {"program": "The DFT code, in Gaussian basis sets, with all electrons and scalar relativity (X2C).", "structures": "Shapes, conformers and spins were searched with the learned potential OrbMol-v2. The lowest few of each spin were then relaxed in PBE0-D3(BJ), which also gave the harmonic vibrations. That used x2c-TZVPPall on C and H, and the energies' basis on other atoms.", "energies": "Single points on those structures, each with a search for lower electronic states, in x2c-TZVPPall (quadruple zeta from K on) with added diffuse functions, and with no counterpoise correction. Open shells are unrestricted, and so is a singlet where that lowers it. Each species has the spin that is lowest in ωB97M-V, which is the main method. ωB97M(2) is a double hybrid.", "CCSD(T)": "On restricted Hartree–Fock orbitals, in x2c-TZVPPall, plus MP2's change on going to x2c-QZVPPall with added diffuse functions. Hf to Hg instead have cc-pwCVTZ-PP and cc-pwCVQZ-PP, with core potentials. The valence is correlated, with any shells just under it, and the rest is frozen. It isn't extrapolated to a complete basis.", "thermal_terms": "An ideal gas at 1 bar, of rigid rotors with PBE0-D3(BJ)'s unscaled harmonic vibrations. The entropy of modes under about 100 cm⁻¹ is damped by Grimme's formula. Only one conformer counts, so entropies and free energies of floppy molecules are rough. All the methods share these terms, and the spin–orbit shift.", "charges_and_bond_orders": "Intrinsic charges and spin populations come from the DFT code's own form of intrinsic atomic orbitals, and bond orders are Wiberg–Mayer indices in similar orbitals.", "spin_orbit_coupling": "Only degenerate radicals' first-order lowering is counted, from their PBE0 orbitals, or for a free atom from the DFT code's built-in PBE atom."}, "check_against_measurements": "This reaction counts as unchecked, as the check had too few cases like it. On 36 measured main-group bond enthalpies (nearly all to H, halogens or alkyls, and none of them to Ga or In), ωB97M-V is off by a mean of 10 kJ/mol (3.1%), and passes the marks that were set beforehand.", "check_of_the_search": "Of 139 random reactions that were searched again, with 2.5 times the effort and other random starts, 0 of 263 species and 2 of 32 saddles came out over 4 kJ/mol lower. The largest fall in a barrier was 41 kJ/mol (13%). The reaction enthalpies moved by a mean of 0.1 kJ/mol (0.04%). That leaves out 1 whose repeat hadn't ended.", "products_less_reactants": {"enthalpy_at_298_K_kJ_per_mol": {"ωB97M-V": 439.4, "PBE0-D3(BJ)": 433.8, "r²SCAN-D4": 432.1, "ωB97M(2)": 440.6, "CCSD(T)": 439.7}, "agreement": "The 5 values agree on its sign. They span 8 kJ/mol, or 2% of ωB97M-V's.", "its_parts_kJ_per_mol": {"ωB97M-V electronic energy": 446.6, "spin–orbit shift": -3.7, "PBE0-D3(BJ) zero-point energy": -5.4, "heating to 298 K": 1.9}, "PBE0-D3(BJ)_entropy_at_298_K_J_per_mol_K": 140, "ωB97M-V_Gibbs_energy_at_1_bar_kJ_per_mol": {"298 K": 398, "500 K": 368, "700 K": 339}, "D3(BJ)_dispersion's_part_of_PBE0's_value_kJ_per_mol": 7.4}, "the_broken_bond_in_PBE0-D3(BJ)": {"ligand": "Cl", "distances_Å": {"Ga–Cl": 2.142}, "bond_order": 0.92, "relaxed_force_constant_N_per_m": 229, "ligand's_intrinsic_charge_e": -0.35, "ligand's_Bader_charge_e": -0.62, "electronic_energy_to_part_the_unrelaxed_fragments_kJ_per_mol": 445, "their_relaxation_afterwards_kJ_per_mol": {"the rest": -5, "the ligand": 0}}, "ceilings_on_the_rate": {"method": "A rough ceiling, as no path was searched: the equilibrium constant, times the rate at which the two products would rejoin if every collision of hard spheres 5 Å across did so, and at most kT/h. A barrier to rejoining, a change of spin or the need to line up makes the real rate lower, perhaps by powers of ten. It's the forward rate alone, in the high-pressure limit, so a small molecule at a reactor's pressure can be far slower, and a surface far faster. The rates aren't checked against measurements, and an error of 10 kJ/mol changes one 8-fold at 300 °C. The methods share their entropies, whose error can be tenfold too, and isn't in the spread.", "200 °C": {"log10_of_the_rate_per_s": {"ωB97M-V": -31.3, "PBE0-D3(BJ)": -30.6, "r²SCAN-D4": -30.5, "ωB97M(2)": -31.4, "CCSD(T)": -31.3}, "spread_across_methods_in_powers_of_ten": 0.9, "in_ωB97M-V": {"set_by": "the products' parting", "ΔH_kJ_per_mol": 439, "log10_of_the_prefactor_of_exp(−ΔH/RT)_per_s": 17.3}}, "300 °C": {"log10_of_the_rate_per_s": {"ωB97M-V": -22.8, "PBE0-D3(BJ)": -22.3, "r²SCAN-D4": -22.1, "ωB97M(2)": -22.9, "CCSD(T)": -22.8}, "spread_across_methods_in_powers_of_ten": 0.8, "in_ωB97M-V": {"set_by": "the products' parting", "ΔH_kJ_per_mol": 439, "log10_of_the_prefactor_of_exp(−ΔH/RT)_per_s": 17.3}}, "400 °C": {"log10_of_the_rate_per_s": {"ωB97M-V": -16.8, "PBE0-D3(BJ)": -16.4, "r²SCAN-D4": -16.3, "ωB97M(2)": -16.9, "CCSD(T)": -16.9}, "spread_across_methods_in_powers_of_ten": 0.7, "in_ωB97M-V": {"set_by": "the products' parting", "ΔH_kJ_per_mol": 439, "log10_of_the_prefactor_of_exp(−ΔH/RT)_per_s": 17.2}}}, "species": [{"species": "GaCl2(Me-amd)", "name": "dichloro(N,N'-dimethylacetamidinato)gallium", "formula": "C4H9Cl2GaN2", "spin": "singlet", "starts_relaxed": {"by the learned potential": 24, "by DFT, until clearly higher": 1}, "in_PBE0-D3(BJ)": {"bonds_to_the_centre": [{"ligand": "Cl", "count": 2, "distances_Å": {"Ga–Cl": 2.142}, "bond_order": 0.92, "relaxed_force_constant_N_per_m": 229, "ligand's_intrinsic_charge_e": -0.35}, {"ligand": "Me-amd", "count": 1, "binds": "by 2 of its 2 possible donor atoms", "distances_Å": {"Ga–N": [1.962, 1.965]}, "sum_of_those_bonds'_orders": 1.08, "ligand's_intrinsic_charge_e": -0.17}], "angles_degrees": {"Cl–Ga–Cl": [116], "Cl–Ga–N": [116], "N–Ga–N": [67]}, "centre's_charge_e": {"intrinsic": 0.87, "Bader": 1.71}, "dipole_moment_D": 6.52, "highest_filled_level_eV": -6.8, "orbital_gap_eV": 6.22, "zero_point_energy_kJ_per_mol": 352.1, "entropy_at_298_K_J_per_mol_K": 477, "strongest_harmonic_infrared_bands_[cm⁻¹,km/mol]": [[427, 176], [1440, 121], [1585, 76], [1601, 398], [3017, 143]], "atoms_Å": "Ga 0.000 0.000 0.000; Cl -1.031 0.968 -1.609; Cl 0.938 1.298 1.423; C 2.153 -2.132 -1.136; N 0.990 -1.634 -0.457; C 0.107 -2.371 0.196; C 0.164 -3.850 0.336; N -0.840 -1.616 0.730; C -1.955 -2.106 1.487; H 1.894 -2.749 -2.003; H 2.734 -1.286 -1.499; H 2.801 -2.716 -0.475; H 0.525 -4.108 1.335; H -0.830 -4.282 0.224; H 0.834 -4.294 -0.397; H -1.640 -2.756 2.310; H -2.668 -2.659 0.865; H -2.486 -1.262 1.922"}}, {"species": "GaCl(Me-amd)", "name": "chloro(N,N'-dimethylacetamidinato)gallium", "formula": "C4H9ClGaN2", "spin": "doublet", "⟨S²⟩_in_ωB97M-V": 0.752, "starts_relaxed": {"by the learned potential": 24, "by DFT, until clearly higher": 1}, "in_PBE0-D3(BJ)": {"bonds_to_the_centre": [{"ligand": "Cl", "count": 1, "distances_Å": {"Ga–Cl": 2.192}, "bond_order": 0.94, "relaxed_force_constant_N_per_m": 181, "ligand's_intrinsic_charge_e": -0.37}, {"ligand": "Me-amd", "count": 1, "binds": "by 2 of its 2 possible donor atoms", "distances_Å": {"Ga–N": [2.005, 2.009]}, "sum_of_those_bonds'_orders": 1.12, "ligand's_intrinsic_charge_e": -0.19}], "angles_degrees": {"Cl–Ga–N": [112], "N–Ga–N": [66]}, "centre's_charge_e": {"intrinsic": 0.56, "Bader": 1.14}, "centre's_intrinsic_spin_population": 0.76, "dipole_moment_D": 5.51, "highest_filled_level_eV": -5.42, "orbital_gap_eV": 3.05, "zero_point_energy_kJ_per_mol": 346.7, "entropy_at_298_K_J_per_mol_K": 452, "strongest_harmonic_infrared_bands_[cm⁻¹,km/mol]": [[388, 80], [1437, 117], [1574, 82], [1593, 321], [3008, 172]], "atoms_Å": "Ga 0.000 0.000 0.000; Cl 1.631 -1.266 -0.735; C -0.201 -0.513 3.228; N 0.052 0.183 2.000; C 0.517 1.415 1.898; C 0.850 2.302 3.047; N 0.668 1.781 0.636; C 1.175 3.052 0.213; H -0.557 -1.515 2.994; H 0.703 -0.625 3.837; H -0.970 -0.027 3.838; H 1.925 2.492 3.064; H 0.558 1.860 3.997; H 0.353 3.267 2.932; H 2.190 3.238 0.583; H 1.217 3.072 -0.875; H 0.539 3.886 0.534"}}, {"species": "Cl", "name": "chlorine atom", "formula": "Cl", "smiles": "[Cl]", "spin": "doublet", "⟨S²⟩_in_ωB97M-V": 0.752}], "run_times": ["search over shapes, conformers and spins, with the learned potential OrbMol-v2, 2 runs (17 to 18 atoms): 85 to 117 s each on 4 vCPUs (AMD EPYC).", "PBE0-D3(BJ) relaxations and vibrations, in the DFT code, 2 runs (17 to 18 atoms): 225 to 314 s each on 8 vCPUs (AMD EPYC).", "single points in four functionals, with PBE0's charges and bond orders, in the DFT code, 2 runs (17 to 18 atoms): 97 to 162 s each on 8 vCPUs (AMD EPYC).", "PBE0-D3(BJ) relaxations and vibrations, in the DFT code (1 atoms): 5 s on 4 vCPUs (Intel Xeon).", "single points in four functionals, with PBE0's charges and bond orders, in the DFT code (1 atoms): 7 s on 4 vCPUs (Intel Xeon).", "CCSD(T) in a triple-zeta basis, and MP2 in a quadruple-zeta one, in the DFT code, 2 runs (17 to 18 atoms): 329 to 1,251 s each on 32 vCPUs (AMD EPYC).", "CCSD(T) in a triple-zeta basis, and MP2 in a quadruple-zeta one, in the DFT code, in which at least one calculation stopped for want of memory (17 atoms): 72 s on 16 vCPUs (AMD EPYC).", "CCSD(T) in a triple-zeta basis, and MP2 in a quadruple-zeta one, in the DFT code (1 atoms): 4 s on 4 vCPUs (AMD EPYC).", "PBE0-D3(BJ) single points of the two unrelaxed fragments, in the DFT code (17 atoms): 14 s on 4 vCPUs (AMD EPYC)."]}